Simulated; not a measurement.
{"material": "amorphous W₆₀Si₂₀N₂₀", "nominal_atomic_percent": {"N": 20, "Si": 20, "W": 60}, "how_its_cells_were_made": "The learned potential PET-MAD-S 1.6 cooled 6 melts of about 100 atoms (starting temperature 3800 to 4300 K) at 84 to 95 K/ps, with its pressure corrected to DFT's, to 45% of their starting temperature, and then to 300 K in a few ps. VASP, in r²SCAN at one k-point, without spin, then relaxed each glass's atoms and volume at 0 K. Springs keep nitrogen atoms from pairing while a cell is hot, so a real melt might lose that nitrogen as gas. So fast a quench leaves more disorder than a real glass has, and the composition may really crystallise or unmix. A quench can leave far fewer Si–N bonds than a sputtered film has.", "cell": "Number 4 of 6. One cell's values scatter about the glass's.", "atoms_in_the_cell": {"N": 20, "Si": 20, "W": 60}, "structure": {"method": "A learned potential's quench, relaxed in r²SCAN by VASP.", "cubic_cell_side_angstrom": 11.171, "positions_angstrom": {"N": [[0.5, 6.39, 1.57], [4.81, 0.8, 3.11], [2.69, 5.07, 8.6], [8.6, 6.23, 10.74], [9.09, 4.52, 8.4], [2.4, 5.85, 4.29], [0.59, 10.14, 2.12], [0.42, 6.6, 6.3], [2.74, 7.17, 10.75], [2.72, 10.22, 0.56], [6.23, 3.88, 8.69], [3.12, 5.46, 1.58], [11.1, 0.82, 11.03], [7.49, 6.67, 4.58], [7.99, 5.46, 2.25], [10.48, 8.45, 0.35], [7.1, 3.04, 3.84], [5.82, 3.87, 1.66], [1.77, 8.98, 5.37], [6.04, 10.78, 4.98]], "Si": [[10.36, 10.05, 8.54], [6.13, 5.28, 2.57], [5.3, 6.41, 10.37], [4.39, 6.97, 6.35], [7.29, 11.14, 1.38], [9.77, 10.49, 5.11], [2.89, 0.43, 7.64], [8.65, 1.94, 1.62], [8.23, 2.74, 10.38], [7.52, 1.08, 8.76], [3.61, 2.52, 11.05], [3.21, 9.12, 1.96], [1.74, 9.57, 9.02], [5.97, 9.1, 1.85], [1.58, 2.08, 2.31], [4.72, 0.74, 6.01], [8.31, 7.45, 7.77], [10.63, 5.56, 3.98], [3.53, 3.37, 6.26], [0.75, 4.43, 10.3]], "W": [[4.3, 5.17, 4.53], [5.83, 7.85, 8.5], [1.39, 2.12, 6.57], [5.89, 9.05, 6.09], [5.96, 3.14, 5.53], [10.75, 3.35, 8.42], [5.91, 1.14, 10.78], [7.92, 9.88, 8.03], [0.7, 0.88, 9.13], [5.2, 10.69, 8.3], [8.37, 8.3, 5.48], [4.64, 4.98, 7.89], [4.33, 7.0, 1.37], [8.57, 1.78, 4.39], [5.78, 3.77, 10.85], [10.02, 11.14, 2.63], [9.7, 5.68, 6.67], [10.51, 2.65, 0.09], [3.29, 9.11, 6.81], [8.79, 9.15, 1.28], [1.64, 10.3, 3.79], [8.13, 4.66, 4.38], [7.95, 3.24, 7.28], [3.75, 3.62, 2.2], [0.78, 7.2, 10.87], [7.33, 5.47, 9.18], [10.12, 6.02, 9.36], [8.94, 8.37, 9.98], [10.47, 3.2, 2.78], [3.22, 5.05, 10.7], [0.84, 10.4, 6.62], [7.18, 0.57, 6.31], [6.19, 1.99, 2.4], [3.48, 0.7, 1.66], [1.28, 4.58, 1.53], [5.19, 2.22, 8.27], [6.77, 5.99, 6.32], [4.5, 10.16, 3.86], [3.37, 1.83, 4.24], [8.81, 7.21, 3.1], [11.02, 8.05, 5.07], [1.24, 4.95, 7.1], [2.91, 7.13, 8.63], [6.55, 9.73, 10.53], [7.19, 6.93, 0.88], [5.77, 7.47, 3.85], [9.11, 0.17, 10.53], [3.3, 0.31, 10.12], [1.66, 4.02, 4.3], [0.47, 10.09, 0.17], [9.84, 5.47, 1.24], [2.62, 2.99, 8.74], [10.36, 3.45, 5.51], [3.97, 8.86, 10.43], [2.85, 7.72, 4.19], [0.07, 8.13, 2.42], [9.88, 1.06, 7.08], [0.31, 7.74, 7.95], [0.31, 1.24, 4.49], [7.56, 10.16, 3.79]]}}, "density": {"method": "The volume that VASP's r²SCAN gave after the learned potential's quench.", "known_error": "Against 31 measured amorphous metals it was 3% high on average, and its root-mean-square error in a change was 9%.", "g_per_cm3": 14.1}, "resistivity": {"method": "Calculated by the Kubo–Greenwood formula, in r²SCAN without spin, by our plane-wave PAW DFT code, at 500 eV on a shifted 3×3×3 mesh. The formula's delta function is broadened to a half-width of 0.1 eV at 1/e of its height. The conductivity is averaged over the axes. The structure is VASP's relaxed one, with no thermal motion, so the temperature enters only by the Fermi function. Spin–orbit coupling, localisation beyond the cell, and a real sample's impurities, voids and surfaces are left out.", "known_error": "It narrowly missed our bar on 93 measured amorphous metals with under 40% of Mn, Fe and Co. It was about 10% low on average, and the root-mean-square error of the logarithm was 26% (32% among films), against 53% for one constant. By a split made afterwards, the 71 that are based on transition metals give 21% against 28%, with 83% of clearly different pairs in the right order, where our bar is 85%. All ten that measure over 300 µΩ cm came out at 0.4 to 0.7 of that. Only one of the 93 held nitrogen, and none was a boride or phosphide of an early transition metal.", "cautions": ["Some of these results are doubtful; see the notes after them."], "at_300_k_microohm_cm": 262.0, "at_other_broadenings_microohm_cm": {"0.05 eV": 276.0, "0.2 eV": 224.0, "0.4 eV": 200.0}, "notes_on_the_results": {"cautions": ["In this cell, the program found no broadening at which the conductivity is level at 300 K.", "The ten checked alloys that were calculated at over 200 µΩ cm came out at 0.5 to 1.4 of their measured values, and mostly too low."]}}, "density_of_states": {"method": "Our sums over the same levels, in r²SCAN without spin, by our plane-wave PAW DFT code, each broadened by exp(−x²/s²) with s = 0.15 eV, and counting both spins.", "known_error": "It wasn't checked against measurements. A measured Sommerfeld coefficient is larger than the bare one, by the electrons' coupling to vibrations and spins.", "at_the_fermi_level_per_ev_and_atom": 0.42}, "run_times": ["r²SCAN ground state and Kubo–Greenwood sums in our DFT code (100 atoms): 170 s on 16 vCPUs (AMD EPYC)."]}